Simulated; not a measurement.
{"formula": "ZnIn2SnAs4", "space_group": "I-42m", "property": "pair of antisites", "of": {"defect": "In and Sn on each other's sites", "charge": 0}, "method": {"name": "r²SCAN+rVV10 supercell, relaxed in a fixed cell", "program": "dft", "known_error": "It wasn't checked against measurement; in our tests larger cells changed it by up to 0.52 eV, and may change it by more where the two atoms aren't neighbours or leave their sites."}, "notes": ["Two nearby atoms of unlike elements, from among As, In, Sn and Zn, were exchanged in a supercell of 64 atoms that repeats every 11.9 Å, and all atoms were relaxed in the fixed cell.", "Only the neutral defect was calculated, though in a crystal with a gap a charged one may cost less.", "The values leave out spin–orbit coupling.", "The remaining notes are on the crystal's structure and ground state.", "The ground state's two gaps alone don't show whether spin–orbit coupling has inverted the bands.", "With spin–orbit coupling a gap in r²SCAN+rVV10 is usually too narrow, unless the bands are inverted, so it needn't be nearer the real one than the gap without."], "caution": "The crystal's structure or ground state is in some doubt; see the notes after the results.", "values": {"energy_to_exchange_two_nearby_atoms_eV": 0.13}, "structure": {"cell": {"a": 5.955, "c": 11.964}, "sites": [["Zn", "2a", 0, 0, 0], ["In", "4d", 0, 0.5, 0.25], ["Sn", "2b", 0, 0, 0.5], ["As", "8i", 0.2389, 0.2389, 0.1193]], "relaxed_in": "r²SCAN+rVV10", "starting_structure": "a calculated one from the Materials Project"}, "ground_state": {"method": "r²SCAN+rVV10", "program": "dft", "energy_above_hull_meV_per_atom": 6, "magnetic_order": "none"}, "notes_on_the_results": {"notes": ["The cheapest pair is In–Sn (4.22 Å), whose exchange takes 0.13 eV.", "The mean distance to the atoms that were nearest to each site goes from 2.62 to 2.62 Å with Sn on In's site (4 As) and from 2.62 to 2.63 Å with In on Sn's site (4 As).", "The crystal's gap in r²SCAN+rVV10 is 0.21 eV, and the swap leaves no level deep in it, and no free electrons or holes.", "A learned potential (PET-OMat) gave DFT its first guesses, and found no other low minimum by pushing the atoms around this pair, leaving aside any in which it goes back. Also relaxed: In–Zn (4.22 Å), 0.01 eV higher; Sn–Zn (4.21 Å), 0.50 eV higher. Further pairs were relaxed only with that potential, which puts As–Sn (2.62 Å), As–In (2.62 Å) and As–Zn (2.47 Å) higher, though it can misrank them.", "The remaining notes are on the crystal's structure and ground state.", "In r²SCAN+rVV10, a gap as narrow as this crystal's is often half the real one, or less."]}, "run_times": {"this_property": ["The learned potential PET-OMat, relaxations of a supercell with an antisite pair (64 atoms, 6 defect positions): 38 s on 16 vCPUs (AMD EPYC).", "r²SCAN+rVV10 relaxation in a fixed cell, 4 runs (64 atoms, 9 k-points, 4 steps): 35 to 93 s each on 16 vCPUs (AMD EPYC), summing to 3.6 min.", "r²SCAN+rVV10 single point, 3 runs (64 atoms): from 5 s (9 k-points, spin-polarised) to 6 s (32 k-points) on one H100 GPU, summing to 17 s.", "r²SCAN+rVV10 single point, 4 runs (64 atoms): from 97 s to 3.0 min (both of those: 9 k-points, spin-polarised) on 16 vCPUs, summing to 8.4 min.", "r²SCAN+rVV10 single point, 2 runs: 8 s (8 atoms, 72 k-points) and 3.1 min (64 atoms, 9 k-points, spin-polarised) on 4 vCPUs (Intel Xeon 6975P-C).", "Together these used 3.6 vCPU-hours and 17 s of an H100.", "Its runs, timed or not, include those on the perfect crystal."]}}